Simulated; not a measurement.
{"formula": "Zr2Ir2SbAs", "space_group": "Pm", "property": "orbital make-up of the electronic states", "method": {"name": "r²SCAN, with Löwdin's projections of the states", "program": "our DFT code", "known_error": "In our tests on 61 crystals, our DFT code and VASP agreed within 0.05 eV on a centre and 1 point on a share nine times in ten, but another choice of orbitals often changes a share by 10 to 60% of itself, and typically moves a centre by 0.1 eV, or by 0.3 for an early metal's d and 0.7 for a metal's p."}, "notes": ["Our DFT code projects the states on free atoms' orbitals, made orthogonal by Löwdin's method, and our own script averages over energy, so counts and shares are approximate.", "A shell's centre is the mean energy of the middle 80% of its filled states, over all its element's atoms, and its marks are the means around their 10% and 90% points. Its count includes its share of the bonds, so a formally empty shell has one too.", "Energies are from the valence-band top, and states are counted down to −12 eV, or −17 for Zr 4d, Sb 5s, Sb 5p, As 4s and As 4p. A shell may have gaps between its marks, so its centre is a mean and needn't be a level. Weight in a distant band can pull a mark far out, and the centre too.", "The shares of the highest filled and the lowest empty state are means over any states that are degenerate with them. Those within 0.3 eV can differ, since a flatter band nearby can outweigh that state.", "These states are calculated without spin–orbit coupling, which would split Ir 5d and Sb 5p.", "The remaining notes are on the crystal's structure and ground state.", "With spin–orbit coupling a gap in r²SCAN is usually too narrow, so it needn't be nearer the real one than the gap without."], "caution": "Some of these results are doubtful; see the notes after them.", "structure": {"cell": {"a": 10.792, "b": 4.408, "c": 10.792, "beta": 109.49}, "sites": [["Zr", "1a", 0, 0, 0], ["Zr", "1a", 0.2422, 0, 0.7452], ["Zr", "1a", 0.4895, 0, 0.4944], ["Zr", "1a", 0.7377, 0, 0.2504], ["Zr", "1b", 0.1228, 0.5, 0.3727], ["Zr", "1b", 0.3662, 0.5, 0.1248], ["Zr", "1b", 0.6126, 0.5, 0.8677], ["Zr", "1b", 0.8681, 0.5, 0.6249], ["Ir", "1a", 0.2448, 0, 0.4961], ["Ir", "1a", 0.4899, 0, 0.2494], ["Ir", "1a", 0.7418, 0, 0.9972], ["Ir", "1a", 0.9963, 0, 0.7514], ["Ir", "1b", 0.122, 0.5, 0.1243], ["Ir", "1b", 0.363, 0.5, 0.8688], ["Ir", "1b", 0.6135, 0.5, 0.6179], ["Ir", "1b", 0.864, 0.5, 0.3739], ["Sb", "1a", 0.4904, 0, 0.9969], ["Sb", "1a", 0.7422, 0, 0.7473], ["Sb", "1a", 0.9925, 0, 0.4972], ["Sb", "1b", 0.867, 0.5, 0.1228], ["As", "1a", 0.2443, 0, 0.2484], ["As", "1b", 0.1196, 0.5, 0.8727], ["As", "1b", 0.3671, 0.5, 0.6207], ["As", "1b", 0.6158, 0.5, 0.3738]], "relaxed_in": "r²SCAN", "starting_structure": "a calculated one from the Open Quantum Materials Database"}, "values": {"filled_shells": {"Zr 4d": {"electrons_per_atom": 3.0, "centre_eV": -2.26, "lower_mark_eV": -5.8, "upper_mark_eV": -0.4}, "Ir 5d": {"electrons_per_atom": 8.1, "centre_eV": -2.77, "lower_mark_eV": -4.6, "upper_mark_eV": -1.1}, "Sb 5s": {"electrons_per_atom": 1.5, "centre_eV": -10.14, "lower_mark_eV": -10.7, "upper_mark_eV": -5.8}, "Sb 5p": {"electrons_per_atom": 3.5, "centre_eV": -3.59, "lower_mark_eV": -5.6, "upper_mark_eV": -0.7}, "As 4s": {"electrons_per_atom": 1.6, "centre_eV": -11.47, "lower_mark_eV": -11.8, "upper_mark_eV": -7.4}, "As 4p": {"electrons_per_atom": 3.7, "centre_eV": -3.64, "lower_mark_eV": -5.6, "upper_mark_eV": -0.8}}, "shares_within_0.3_eV_of_the_valence_band_top_percent": {"Zr 4d": 57, "Ir 5d": 20, "Sb 5p": 10, "As 4p": 6, "the rest": 7}, "shares_within_0.3_eV_of_the_conduction_band_bottom_percent": {"As 4s": 24, "Zr 4d": 17, "Sb 5s": 10, "Ir 5d": 6, "As 4p": 1, "Sb 5p": 1, "the rest": 40}, "shares_of_the_highest_filled_state_percent": {"Zr 4d": 84, "Sb 5p": 6, "As 4p": 2, "Ir 5d": 1, "the rest": 7}, "shares_of_the_lowest_empty_state_percent": {"As 4s": 29, "Sb 5s": 15, "Zr 4d": 7, "Ir 5d": 2, "Sb 5p": 1, "As 4p": 1, "the rest": 47}}, "ground_state": {"method": "r²SCAN", "program": "our DFT code", "energy_above_hull_meV_per_atom": 16, "magnetic_order": "none"}, "notes_on_the_results": {"notes": ["The rest of the states lies in shells that aren't named, such as most elements' outer s, or in no orbital, as between the atoms. At the conduction-band bottom it is so large that the named shells are a poor description. Most metals' empty p shells aren't projected on, so their neighbours' counts and shares take in part of that weight.", "The remaining notes are on the crystal's structure and ground state.", "The ground state's band edges weren't searched for again with spin–orbit coupling, so its gap with that may be too wide.", "Without spin–orbit coupling, a narrow gap in r²SCAN of a compound of Sb, Te, Hg or Tl can be too wide as well as too narrow."]}, "run_times": {"this_property": ["Our DFT code, r²SCAN single point with density of states (24 atoms, 54 k-points, 468-point k-mesh for the density of states): 3.7 min on 16 vCPUs (AMD EPYC)."]}}